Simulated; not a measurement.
{"formula": "ZnO", "space_group": "R3m", "property": "shifts of the vibrations at Γ with pressure", "method": {"name": "harmonic modes at Γ, from force constants by perturbation theory in r²SCAN, in cells with 2% less and more volume, with the shape and atoms relaxed", "program": "The DFT code, with our own scripts for the modes and their slopes", "known_error": "In our tests on 14 insulators without moments, half of 62 measured slopes, all under 10 cm⁻¹ per GPa, were met within 0.4, and nine in ten within 1.1."}, "notes": ["A Grüneisen parameter is −d ln ν/d ln V, and a slope is that times the frequency over the bulk modulus, both at zero pressure and 0 K.", "In our tests, two codes' Grüneisen parameters differed by up to 0.15 for lines above 170 cm⁻¹, and mostly by up to 0.4 for those from 90 to 150, and none under 90 was compared. For a line near 90 cm⁻¹ that pressure softens fast, they were −5.9 and −4.4.", "Polar modes are taken at their transverse frequencies.", "The remaining notes are on the crystal's structure and ground state.", "The gap of an oxide of Zn, Cd, In or tetravalent Sn in r²SCAN is often half the real one."], "structure": {"cell": {"a": 3.229, "c": 23.531}, "sites": [["Zn", "3a", 0, 0, 0], ["Zn", "3a", 0, 0, 0.2221], ["Zn", "3a", 0, 0, 0.4444], ["O", "3a", 0, 0, 0.0839], ["O", "3a", 0, 0, 0.3062], ["O", "3a", 0, 0, 0.5283]], "relaxed_in": "r²SCAN", "starting_structure": "a calculated one from the Open Quantum Materials Database"}, "values": {"highest_mode_slope_cm-1_per_GPa": 4.7, "highest_mode_gruneisen_parameter": 1.26, "least_gruneisen_parameter_of_modes_from_50_cm-1": -1.7, "modes": [{"frequency_cm-1": 79, "symmetry": "E", "allowed_in": "Raman and infrared", "gruneisen_parameter": -1.7, "slope_cm-1_per_GPa": -0.9, "kinetic_energy_and_motion": "Zn 85%, O 15%"}, {"frequency_cm-1": 82, "symmetry": "E", "allowed_in": "Raman and infrared", "gruneisen_parameter": -1.6, "slope_cm-1_per_GPa": -0.9, "kinetic_energy_and_motion": "Zn 85%, O 15%"}, {"frequency_cm-1": 227, "symmetry": "A1", "allowed_in": "Raman and infrared", "gruneisen_parameter": 1.0, "slope_cm-1_per_GPa": 1.5, "kinetic_energy_and_motion": "Zn 93%"}, {"frequency_cm-1": 227, "symmetry": "A1", "allowed_in": "Raman and infrared", "gruneisen_parameter": 1.02, "slope_cm-1_per_GPa": 1.5, "kinetic_energy_and_motion": "Zn 93%"}, {"frequency_cm-1": 381, "symmetry": "A1", "allowed_in": "Raman and infrared", "gruneisen_parameter": 2.1, "slope_cm-1_per_GPa": 5.3, "kinetic_energy_and_motion": "O 80%, Zn 20%; stretches Zn–O"}, {"frequency_cm-1": 395, "symmetry": "E", "allowed_in": "Raman and infrared", "gruneisen_parameter": 2.02, "slope_cm-1_per_GPa": 5.3, "kinetic_energy_and_motion": "O 80%, Zn 20%; stretches Zn–O"}, {"frequency_cm-1": 420, "symmetry": "E", "allowed_in": "Raman and infrared", "gruneisen_parameter": 1.99, "slope_cm-1_per_GPa": 5.5, "kinetic_energy_and_motion": "O 85%, Zn 15%; stretches Zn–O"}, {"frequency_cm-1": 422, "symmetry": "E", "allowed_in": "Raman and infrared", "gruneisen_parameter": 1.99, "slope_cm-1_per_GPa": 5.6, "kinetic_energy_and_motion": "O 85%, Zn 15%; stretches Zn–O"}, {"frequency_cm-1": 550, "symmetry": "A1", "allowed_in": "Raman and infrared", "gruneisen_parameter": 1.28, "slope_cm-1_per_GPa": 4.7, "kinetic_energy_and_motion": "O 93%; stretches Zn–O"}, {"frequency_cm-1": 553, "symmetry": "A1", "allowed_in": "Raman and infrared", "gruneisen_parameter": 1.26, "slope_cm-1_per_GPa": 4.7, "kinetic_energy_and_motion": "O 93%; stretches Zn–O"}], "bulk_modulus_GPa": 150, "percent_change_of_axes_for_1_percent_of_volume": {"a": 0.33, "c": 0.33}}, "measured": ["Measured on ZnO (wurtzite, P63mc): bulk modulus 142.6 GPa.", "Measured on ZnO (wurtzite, P63mc): bulk modulus 139 GPa (low-temperature limit).", "Measured on ZnO (wurtzite, P63mc): bulk modulus 143.58 GPa (single crystal, 293 K, adiabatic, Hill average, ultrasonic pulse)."], "ground_state": {"method": "r²SCAN", "program": "dft", "energy_above_hull_meV_per_atom": 0, "magnetic_order": "none"}, "notes_on_the_results": {"notes": ["A separate calculation of its harmonic spectrum, by frozen waves, found no imaginary mode at its own wavevectors."]}, "run_times": {"this_property": ["r²SCAN relaxation in a fixed cell, 5 runs (6 atoms, 675 k-points): from 10 s (1 step) to 17 s (4 steps) on 4 vCPUs (AMD EPYC), summing to 65 s.", "r²SCAN DFPT Γ-point phonons with their ground state, 3 runs (6 atoms, 432 k-points): 10 to 21 s each on 16 vCPUs (Intel Xeon), summing to 46 s.", "Together these used 17 vCPU-minutes."]}}